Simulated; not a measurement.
{"formula": "NaLiCu2F8", "space_group": "I422", "property": "electric field gradients and quadrupole couplings", "method": {"name": "r²SCAN", "program": "dft", "known_error": "In our tests on 74 crystals, 83 quadrupole couplings of various elements lay typically 10% from the measured ones, and within 25% four times in five, though small ones can be far off."}, "notes": ["The gradients are for atoms at rest. Vzz is the tensor's principal value of largest size. A coupling is the size of eQVzz/h, for the isotope's tabulated quadrupole moment Q (Stone, IAEA, INDC(NDS)-0833, 2021).", "The remaining notes are on the crystal's structure and ground state.", "In our tests on oxides and fluorides of Cu or Ag that is beyond divalent, the gap in r²SCAN was typically 45 to 65% narrower than HSE06's, which may itself be too wide."], "values": {"sites": {"Na": {"Vzz_1e21_V_per_m2": 0.48, "asymmetry": 0.0, "isotope": "23Na", "quadrupole_coupling_size_MHz": 1.21, "highest_NQR_line_MHz": 0.605}, "Li": {"Vzz_1e21_V_per_m2": 0.021, "asymmetry": 0.0, "isotope": "7Li", "quadrupole_coupling_size_MHz": 0.02, "highest_NQR_line_MHz": 0.01}, "Cu": {"Vzz_1e21_V_per_m2": -24.3, "asymmetry": 0.03, "Vzz_axis": "at right angles to c", "isotope": "63Cu", "quadrupole_coupling_size_MHz": 129, "highest_NQR_line_MHz": 64.5}, "F": {"Vzz_1e21_V_per_m2": 20.4, "asymmetry": 0.15}}}, "structure": {"cell": {"a": 5.249, "c": 9.781}, "sites": [["Na", "2a", 0, 0, 0], ["Li", "2b", 0, 0, 0.5], ["Cu", "4d", 0, 0.5, 0.25], ["F", "16k", 0.1641, 0.324, 0.625]], "relaxed_in": "r²SCAN", "starting_structure": "a calculated one, made by putting other elements into a structure from the Materials Project or the Crystallography Open Database and relaxing it with the learned potential PET-OMat"}, "ground_state": {"method": "r²SCAN", "program": "dft", "energy_above_hull_meV_per_atom": 65, "magnetic_order": "none"}, "notes_on_the_results": {"notes": ["Among the atoms of Cu, Vzz lies along 2 different directions.", "By Löwdin's projections, Cu's d orbitals hold 8.95 electrons, and dxy + dx²−y² − (dxz + dyz)/2 − dz² is −0.91, with z along the axis of Vzz. These counts move charge from anions to cations, so they compare only between sites with like neighbours, and to about 0.03 electron. A positive imbalance makes Vzz more positive, but uneven p orbitals, which aren't counted, often outweigh it."]}, "run_times": {"this_property": ["r²SCAN single point with electric field gradients (12 atoms, 288 k-points): 15 s on 4 vCPUs (Intel Xeon).", "r²SCAN single point (12 atoms, 288 k-points): 28 s on 4 vCPUs (Intel Xeon).", "Together these used 2.9 vCPU-minutes."]}}